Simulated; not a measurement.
{"formula": "In2Si2O7", "space_group": "C2/m", "property": "quasiparticle band gap", "method": {"name": "G₀W₀ from r²SCAN, without phonons or spin–orbit coupling, but for the values that name the coupling", "program": "dft", "known_error": "In our tests on 25 oxides such as SnO₂, CaO and LaAlO₃, G₀W₀ from r²SCAN missed 12 measured band gaps by 0.4 eV on average, either way, and lay 0.3 above 13 edges of absorption."}, "notes": ["For the gap with spin–orbit coupling, each band edge is moved as the coupling moves it in r²SCAN.", "Excitons absorb light below this gap: by some tens of meV in a covalent semiconductor, by up to several tenths of an eV in an oxide, and by 1 to 4 eV where molecular ions or separate groups, such as NO₂⁻ or VO₄³⁻, hold them.", "The DFT code gives the quasiparticle levels, and our own scripts extrapolate them in plane waves and k-points and interpolate them onto a denser mesh of k-points.", "Coordinates of k are in the reciprocal axes of the conventional cell."], "values": {"band_gap_eV": 5.71, "gap_type": "indirect, but nearly direct", "valence_top_at": "zone-boundary point k = (0, 0, 0.5)", "conduction_bottom_at": "Γ", "least_direct_gap_eV": 5.78, "least_direct_gap_at": "Γ", "numerical_error_eV": 0.08, "quasiparticle_weight_at_valence_top": 0.79, "quasiparticle_weight_at_conduction_bottom": 0.85, "gap_between_the_same_states_in_r²SCAN_eV": 3.65, "gap_between_the_same_states_with_bare_exchange_eV": 13.0, "band_gap_with_spin_orbit_eV": 5.71, "least_direct_gap_with_spin_orbit_eV": 5.78}, "structure": {"cell": {"a": 6.65, "b": 8.634, "c": 4.711, "beta": 102.82}, "sites": [["In", "4g", 0, 0.3078, 0], ["Si", "4i", 0.2201, 0, 0.4101], ["O", "2c", 0, 0, 0.5], ["O", "4i", 0.3897, 0, 0.7171], ["O", "8j", 0.2349, 0.1558, 0.2186]], "relaxed_in": "r²SCAN", "starting_structure": "a measured one from the Crystallography Open Database"}, "ground_state": {"method": "r²SCAN", "program": "dft", "energy_above_hull_meV_per_atom": 0, "band_gap_eV": 3.63, "magnetic_order": "none"}, "notes_on_the_results": {"notes": ["In r²SCAN the valence-band top lies elsewhere, at Γ. G₀W₀ puts the band there 0.06 eV below its own top.", "On 36 k-points, with the screening and the empty bands cut off at 100 eV, G₀W₀'s gap is an unconverged 5.23 eV. Extrapolating the mesh, from 24 and 36 points, changes that by −0.01 eV. Extrapolating the basis, by runs with harder PAW files and cutoffs of up to 260 eV on a coarser mesh, and by a remainder that is fitted to higher cutoffs in small cells, changes it by +0.49 eV. The numerical error is about ±0.08 eV, mostly from the basis.", "Spin–orbit coupling changes r²SCAN's gap by under 0.02 eV."]}, "run_times": {"this_property": ["G₀W₀@r²SCAN quasiparticle energies with their ground state, 5 runs (11 atoms): from 19 s (8 k-points, 337 bands, 100 eV screening cutoff) to 2.6 min (36 k-points, 337 bands, 100 eV screening cutoff) on 4 vCPUs (AMD EPYC), summing to 7.2 min.", "G₀W₀@r²SCAN quasiparticle energies with their ground state (11 atoms, 8 k-points, 1,301 bands, 260 eV screening cutoff): 3.4 min on 16 vCPUs (AMD EPYC).", "r²SCAN single point with band energies (11 atoms, 80 k-points, bands at 20 k-points): 4 s on 4 vCPUs (AMD EPYC).", "r²SCAN+SOC single point with band energies (11 atoms, 80 k-points, with a search for the band edges): 74 s on 16 vCPUs (AMD EPYC).", "Together these used 1.7 vCPU-hours."]}}